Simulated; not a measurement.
{"fragment": "cyclo[CH(SiCl2)CHCHCHCH]", "formula": "SiC5H5Cl2", "face": "hexagonal MoSi₂(10-11)", "about": "Part of a network of reactions for the thermal atomic layer deposition of MoSi2 on itself. The slab was cut from the crystal at rev-vdW-DF2's lattice (a = 4.612, c = 6.600 Å), and is 6.8 Å thick, with its lowest 45% of atoms held and Si outermost. In rev-vdW-DF2 it had the lowest surface energy, by only 0.7%, of 24 endings of 6 low-index faces that aren't polar, each in its smallest cell, at chemical potentials midway between those of the film's equilibria with its two neighbouring solids. In rev-vdW-DF2's tests of this slab with Cl, CO and an adatom, a finer k-mesh than the energies' moved an energy of adsorption by up to 0.02 eV (1.5%), a wider cell (where the site was the same) by 0.02 eV (1.3%), and more held layers by 0.03 eV (2.0%), where the percentages are of those energies' mean size. The solid MoSi2 of a cycle's reactions is the usual form, against which this one's static energy is +0.028 eV an atom in rev-vdW-DF2. The film is taken to be this form of the crystal, though it may grow in another, or be amorphous.", "method": "Plane-wave PAW DFT. rev-vdW-DF2 made the structures and vibrations, from starts that learned potentials proposed, and r²SCAN+rVV10, optB88-vdW and RPBE are single points on those structures. optB88-vdW is close kin to rev-vdW-DF2, so their agreement shows little, and RPBE has no dispersion, so it binds large fragments too weakly. A star marks what is adsorbed. Each fragment is alone in its cell on a clean face, where a film that grows is crowded and rough. Energies are electronic, with no zero-point energy unless they say so. The slab is Mo18Si42, with its lowest 27 atoms held, in a cell of 1.07 nm² by 22.5 Å, with a dipole correction. Its k-mesh is 2×2 shifted for structures and 3×3 for energies, which are extrapolated from a Gaussian smearing of 0.2 eV. Each energy had a search for lower electronic states. rev-vdW-DF2's also tested for a magnet, and the other methods have spin only where it found one. Free molecules and solids were relaxed in rev-vdW-DF2 too, in cells and meshes of their own, and each method has one cutoff for them and the slab. Atoms count as bonded within 1.22 times the sum of their covalent radii plus 0.1 Å, and hollows of different stacking aren't told apart. Wavenumbers are with the slab held still, so by the reduced mass the stretch of a bond to one of its atoms is too low, by up to about half where that atom is much the lighter.", "search": "The learned potential PET-MAD relaxed 112 starts, which were made by docking it at random sites. It then tried 96 changes to the lowest. Another learned potential relaxed 144 more starts. DFT relaxed 3 of the proposed structures.", "known_errors": ["Against 9 binding energies of H, O and small molecules on Ru, Rh and Ir, derived from measurements, the mean absolute error was 0.33 eV (29% of the mean size) in rev-vdW-DF2, 0.49 (43%) in r²SCAN+rVV10, 0.33 (29%) in optB88-vdW and 0.29 (25%) in RPBE. In rev-vdW-DF2, all of them were too strong. RPBE's error is mostly that of NH₃ and two alkanes, which it binds too weakly or not at all. In rev-vdW-DF2, 7 differences between them of over 0.2 eV (0.61 on average) were 25% off, and 100% had the right sign. So rev-vdW-DF2 missed our pass mark (0.2 eV and 25%, with differences under 50% off and 85% right in sign). Trends between faces are barely tested. No measured case had a halogen, a precursor or a large ligand, or was on Mo or a compound.", "A random 75 early fragments were searched again, about three times as hard and from another seed. In rev-vdW-DF2 that found a state over 0.1 eV lower (3% of a mean formation energy) in 6 of them, by at most 0.8 eV. The larger ones among them had had about 50 to 65 starts on PET-MAD, where later ones have 112."], "first_starts_that_became_something_else_on_PET-MAD": {"cyclo[CH(SiCl)CHCHCHCH]* + Cl*": 10, "(Cp)* + SiCl2*": 4, "cyclo[CCHCH(SiCl2)CHCH]* + H*": 2, "[Cl][Si]12([Cl])[CH]3[CH][CH][CH]1[CH]32*": 1}, "formation_energy_eV": {"reaction": "2 HCl(g) + SiH4(g) + 5 CH4(g) → cyclo[CH(SiCl2)CHCHCHCH]* + 10.5 H2(g)", "rev-vdW-DF2": 2.34, "r²SCAN+rVV10": 2.91, "optB88-vdW": 2.33, "RPBE": 4.84, "range": "2.51 eV, 81% of their mean size (0.58 eV without RPBE)", "signs": "agree"}, "in_rev-vdW-DF2": {"bonded": "Si to 1 Mo and 1 Si; C to 1 Si (×2)", "bonds_to_the_slab_Å": {"Si2–Mo(s)": [2.57], "Si2–Si(s)": [2.83], "C10–Si(s)": [1.92], "C12–Si(s)": [1.96]}, "own_bonds_Å": {"Cl1–Si2": 2.17, "Si2–Cl3": 2.15, "Si2–C4": 1.92, "C4–C6": 1.49, "C6–C8": 1.34, "C8–C10": 1.5, "C4–C12": 1.55, "C10–C12": 1.56}, "bader_charge_e": -1.42, "bader_charges_e": {"Cl1": -0.73, "Si2": 1.71, "Cl3": -0.74, "C4": -0.58, "C6": -0.04, "C8": -0.06, "C10": -0.61, "C12": -0.58}, "work_function_eV": {"clean": 5.07, "with_it": 4.89}, "d_band_centre_of_the_bonded_atoms_when_clean_eV": -0.1, "largest_move_of_a_slab_atom_Å": 0.25, "poses_and_their_eV_above_it_on_the_structures_mesh": [["Si to 1 Mo and 1 Si; C to 1 Si (×2)", 0.0], ["Si to 1 Mo and 2 Si; C to 1 Si (×2)", 0.31]], "structure_Å": "Cl1 0.00 0.00 2.00; Si2 -0.29 2.07 1.41; Cl3 1.36 2.90 2.50; C4 -1.83 2.36 2.52; H5 -1.55 1.88 3.48; C6 -2.31 3.75 2.74; H7 -1.70 4.52 3.20; C8 -3.59 3.92 2.34; H9 -4.15 4.85 2.43; C10 -4.17 2.67 1.73; H11 -5.10 2.33 2.23; C12 -3.00 1.64 1.80; H13 -3.31 0.71 2.31; Mo(s) -0.55 2.54 -1.10; Si(s) -2.53 1.09 -0.02; Si(s) -4.58 3.06 -0.11"}, "doubts": ["Some of these results are doubtful; see the notes after them."], "notes_on_the_results": {"doubts": ["In DFT 1 of its 3 starts didn't stay whole, and the lowest of those became cyclo[CH(SiCl)CHCHCHCH]* + Cl*, so this minimum may be a high and short-lived one, whose energy is no guide to how strongly the face binds it."]}, "run_times": ["a search for a fragment's poses with the learned potential PET-MAD (73 atoms): 520 s on 16 vCPUs (Intel Xeon).", "relaxations with a learned potential, and not DFT (73 atoms): 24 s on one shared H100.", "rev-vdW-DF2 relaxation of a slab, 4 runs (60 to 73 atoms): 35 to 150 s each on 16 vCPUs (AMD EPYC, Intel Xeon).", "rev-vdW-DF2 single point on a slab, with a search for lower electronic states, 3 runs (60 to 73 atoms): 17 to 202 s each on 16 vCPUs (AMD EPYC).", "r²SCAN+rVV10 single point on a slab, with a search for lower electronic states, 2 runs (60 to 73 atoms): 61 to 210 s each on 16 vCPUs (AMD EPYC, Intel Xeon).", "optB88-vdW single point on a slab, with a search for lower electronic states, 2 runs (60 to 73 atoms): 28 to 101 s each on 16 vCPUs (AMD EPYC, Intel Xeon).", "RPBE single point on a slab, with a search for lower electronic states, 2 runs (60 to 73 atoms): 33 to 34 s each on 16 vCPUs (AMD EPYC, Intel Xeon).", "rev-vdW-DF2 force constants of an adsorbate by finite differences in the DFT code, 3 runs (73 atoms): 349 to 561 s each on 16 vCPUs (Intel Xeon)."]}